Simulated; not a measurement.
{"formula": "BaRh4Sb12", "space_group": "Im-3", "property": "orbital make-up of the electronic states", "method": {"name": "r²SCAN+rVV10, with Löwdin's projections of the states", "program": "our DFT code", "known_error": "In our tests on 61 crystals, our DFT code and VASP agreed within 0.05 eV on a centre and 1 point on a share nine times in ten, but another choice of orbitals often changes a share by 10 to 60% of itself, and typically moves a centre by 0.1 eV, or by 0.3 for an early metal's d and 0.7 for a metal's p."}, "notes": ["Our DFT code projects the states on free atoms' orbitals, made orthogonal by Löwdin's method, and our own script averages over energy, so counts and shares are approximate.", "A shell's centre is the mean energy of the middle 80% of its filled states, over all its element's atoms, and its marks are the means around their 10% and 90% points. Its count includes its share of the bonds, so a formally empty shell has one too.", "Energies are from the Fermi level, and states are counted down to −12 eV, or −17 for Ba 5p, Sb 5s and Sb 5p. A shell may have gaps between its marks, so its centre is a mean and needn't be a level. Weight in a distant band can pull a mark far out, and the centre too.", "Densities of states are of both spins, and are converged to about 5%, except beside narrow peaks and in dips. Those at the Fermi level are averaged over about 0.1 eV, so beside a steep edge they take in its tail.", "The rest of the states lies in shells that aren't named, such as most elements' outer s, or in no orbital, as between the atoms. Most metals' empty p shells aren't projected on, so their neighbours' counts and shares take in part of that weight.", "The empty d shell of Ba is projected on for the shares, and not for the counts.", "The d shell of Ba is wide enough to take in part of the neighbours' states, so its weight at the Fermi level can be too high.", "These states are calculated without spin–orbit coupling, which would split Ba 5p and Sb 5p."], "values": {"filled_shells": {"Ba 5p": {"electrons_per_atom": 6.0, "centre_eV": -14.74, "lower_mark_eV": -14.8, "upper_mark_eV": -13.7}, "Rh 4d": {"electrons_per_atom": 8.4, "centre_eV": -3.5, "lower_mark_eV": -5.5, "upper_mark_eV": -2.1}, "Sb 5s": {"electrons_per_atom": 1.7, "centre_eV": -10.11, "lower_mark_eV": -12.3, "upper_mark_eV": -5.5}, "Sb 5p": {"electrons_per_atom": 3.3, "centre_eV": -3.92, "lower_mark_eV": -7.8, "upper_mark_eV": -1.7}}, "states_at_the_fermi_level_per_eV_per_atom": 0.46, "mean_states_per_eV_per_atom_in_ranges_from_the_fermi_level": {"−1.5 to 0 eV": 0.15, "−0.3 to 0 eV": 0.39, "0 to 0.3 eV": 0.6, "0 to 1.5 eV": 0.61}, "shares_at_the_fermi_level_percent": {"Sb 5p": 41, "Rh 4d": 34, "Sb 5s": 16, "Ba 5d": 4, "the rest": 5}, "states_at_the_fermi_level_per_eV_per_atom_of_its_element": {"Ba 5d": 0.29, "Rh 4d": 0.67, "Sb 5s": 0.11, "Sb 5p": 0.27}}, "structure": {"cell": {"a": 9.377}, "sites": [["Ba", "2a", 0, 0, 0], ["Rh", "8c", 0.25, 0.25, 0.25], ["Sb", "24g", 0, 0.1577, 0.3441]], "relaxed_in": "r²SCAN+rVV10", "starting_structure": "a calculated one from the Alexandria database"}, "ground_state": {"method": "r²SCAN+rVV10", "program": "our DFT code", "energy_above_hull_meV_per_atom": 12, "magnetic_order": "none"}, "notes_on_the_results": {"notes": ["Within 1.5 eV of the Fermi level the density of states, per eV and atom and averaged over about 0.1 eV, is highest (0.79) at +0.35 eV. Unaveraged, it is under 0.002, as in a gap or a very light band, from about −0.57 to −0.27 eV."]}, "run_times": {"this_property": ["Our DFT code, r²SCAN+rVV10 single point with density of states, 2 runs (17 atoms, 6×6×6 k-mesh, 10×10×10 k-mesh for the density of states): 57 to 60 s each on 16 vCPUs (Intel Xeon).", "Of these, the runs added for the analysis of the shells (methods run: r²SCAN+rVV10) used 15 vCPU-minutes.", "Of these, the runs added for the analysis of the Fermi level (methods run: r²SCAN+rVV10) used 16 vCPU-minutes.", "A calculation may also rest on runs that weren't added for it."]}}